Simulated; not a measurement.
{"material": "GaSe-type In₂SSe (S–In–In–Se from the bottom) on InSe, parallel", "series": ["One layer on InSe, parallel, on a common lattice: the upper layer changes", "GaSe-type In₂SSe (S–In–In–Se from the bottom) on one layer, parallel, on a common lattice: the lower layer changes"], "method": "Plane-wave PAW DFT in VASP, with static nuclei and a dipole correction, for a free-standing stack. It's relaxed in r²SCAN+rVV10 at 380 eV and 12×12 k-points, and again in each of rev-vdW-DF2, optB86b-vdW and LDA, on that method's own lattice. The layers are strained to one lattice, at which their tensions cancel, so there is no moiré. HSE06-D3(BJ) gives single points on the r²SCAN+rVV10 structures, at 350 eV and 6×6 k-points. Levels are generalised Kohn–Sham ones, on the mesh and the lines of symmetry, or for HSE06 on its mesh and at the main method's edges and valleys. Spin–orbit coupling is left out unless it's named, and starts with spin were tried in r²SCAN+rVV10. Each layer's type of structure is assumed, and it may never have been made in that form. The whole upper layer is shifted along the cell's long diagonal, and at each shift only its mean place in the plane is held. Each stacking keeps its symmetry, which in the hollows is threefold. Barriers and stresses are read from a Fourier series through those energies and slopes. Real bilayers switch by moving their walls, so the barrier gives no coercive field. The FFT grids are set by hand, so that compared runs share them, and VASP warns wherever one is under its accurate size.", "definitions": "In the eclipsed stacking the facing anions lie over each other, and the hollow ones are a third and two thirds of the cell's long diagonal from it. A stacking's letters are its planes' sites from the bottom, with capitals for the anions and a space between layers. Two layers are parallel if the sites run the same way from the first plane of each to its second. The binding energy is against the layers alone on the same lattice, per area of one interface, and a spacing is between the facing planes of atoms. The potential's step is the electrostatic potential in the vacuum above less that below, and so is positive where the dipole points up. An electron's vacuum level is that much higher below than above. The polarisation is the dipole per area, which is ε₀ times the step. The moved electrons are those that cross the middle of a gap as the layers are put together.", "known_errors": ["Against measurements, r²SCAN+rVV10's mean absolute error, as a share of their mean, is 16% for the steps of BN's and four dichalcogenides' parallel stacks of 2 to 6 layers (chiefly Wang et al., arXiv:2108.07659, and Cao et al., arXiv:2407.20303; 14 values, mostly too low; 18% in changes between like cases, with 13 of 16 the right way; mark met); 2.8% for a BN bilayer's steps up to 1.7 GPa (arXiv:2609.30491; 5 values, mostly too high; 13% in changes between like cases, with 10 of 10 the right way; mark met); 6% for the splittings at K between the layers of WSe₂ (2 values; 36% in changes between like cases, with 1 of 1 the right way; mark met); 7% for bilayers' shear modes (10 values, mostly too low; 29% in changes between like cases, with 4 of 4 the right way; mark met); 6% for their breathing modes (7 values, mostly too low; 48% in changes between like cases, with 5 of 5 the right way; mark met); 51% for a shear wall's width in WS₂ (Weston et al., arXiv:1911.12664, who don't define it; 1 value, too high; mark missed); 0.3% for hexagonal layers' lattice constants, against their bulk crystals' (11 values, mostly too high; 2.2% in changes between like cases, with 53 of 53 the right way; mark met); 1.6% for the distances between layers' middles, against their bulk crystals' (13 values, mostly too high; 3.4% in changes between like cases, with 67 of 67 the right way; mark met). The marks are our own, and were set beforehand.", "Barriers and binding energies weren't checked against measurements. In an early sample of these bilayers, the bridge's energy differs from the RPA's by 6% (40 cases, and 30% at worst) in r²SCAN+rVV10, and by 77% (40 cases, mostly above, and 124% at worst) in HSE06-D3(BJ). Neither the RPA nor HSE06-D3(BJ) has its own spacings, on which that energy depends steeply.", "The LDA has no long-range dispersion. Its binding energies in an early sample of bilayers differ from r²SCAN+rVV10's by 34% (144 cases, mostly below, and 50% at worst).", "In an early sample, Quantum ESPRESSO differs from VASP by 7% (47 cases, mostly below, and at worst −9.9 against +1.9 mV) in the step, and 11% (56 cases, mostly below, and 18% at worst) in the bridge's energy. Each such percentage is the sum of the differences' sizes over the sum of the values'. A later case can differ by more than the sample's worst.", "A Janus layer's own step differs between the codes through Quantum ESPRESSO's potentials, which were made for PBE. In one MoSSe layer its step is 11% under VASP's with PseudoDojo's and 5% over with SG15's, while harder potentials move VASP's by under 2%.", "Band edges and gaps weren't checked against measurements. These methods' gaps, HSE06's included, are usually under a free layer's quasiparticle gap."], "layers_from_the_bottom": [{"layer": "InSe", "structure": "of GaSe's type", "r²SCAN+rVV10": {"own_lattice_constant_A": 4.005, "strain_percent": -0.97, "size_of_its_own_step_V": 0.0}}, {"layer": "GaSe-type In₂SSe (S–In–In–Se from the bottom)", "structure": "of GaSe's type", "r²SCAN+rVV10": {"own_lattice_constant_A": 3.93, "strain_percent": 0.93, "size_of_its_own_step_V": 0.169}}], "symmetry": "The two hollow stackings aren't related by symmetry, so they can differ in energy, and their dipoles needn't be opposite.", "lattice_constant_A": {"r²SCAN+rVV10": 3.966, "rev-vdW-DF2": 3.995, "optB86b-vdW": 3.982, "LDA": 3.913}, "binding_energy_in_the_lower_hollow_meV_per_A2": {"r²SCAN+rVV10": 14.94, "LDA": 10.1}, "stackings": {"first hollow": {"sites": "AbbA BccB", "spacing_A": {"r²SCAN+rVV10": 3.052, "rev-vdW-DF2": 2.955, "optB86b-vdW": 2.954, "LDA": 2.805}, "potential's_step_mV": {"r²SCAN+rVV10": 142.0, "rev-vdW-DF2": 163.5, "optB86b-vdW": 167.6, "LDA": 129.6, "HSE06-D3(BJ)": 161.0}, "upward_force_left_on_the_upper_layer_eV_per_A_per_cell": {"HSE06-D3(BJ)": -0.081}, "electrons_moved_up_1e12_per_cm2": {"r²SCAN+rVV10": [1.05]}, "shear_mode_of_rigid_layers_per_cm": {"r²SCAN+rVV10": 13.8, "rev-vdW-DF2": 14.0, "optB86b-vdW": 14.2, "LDA": 15.5}, "breathing_mode_of_rigid_layers_per_cm": {"r²SCAN+rVV10": 23.7, "rev-vdW-DF2": 23.8, "optB86b-vdW": 24.0, "LDA": 25.7}, "gap_eV": {"r²SCAN+rVV10": 1.539, "rev-vdW-DF2": 0.984, "rev-vdW-DF2 with spin–orbit coupling": 0.953, "optB86b-vdW": 1.057, "LDA": 1.109, "HSE06": 1.909}, "valence_and_conduction_edges_against_the_vacuum_above_eV": {"r²SCAN+rVV10": [-5.93, -4.392], "rev-vdW-DF2": [-5.813, -4.829], "rev-vdW-DF2 with spin–orbit coupling": [-5.773, -4.819], "optB86b-vdW": [-5.788, -4.731], "LDA": [-5.786, -4.676], "HSE06": [-6.152, -4.243]}, "their_places": {"r²SCAN+rVV10": ["0.15 of the way from Γ to K, with 59% and 41% on the layers from the bottom", "Γ, with 21% and 79% on the layers from the bottom"], "rev-vdW-DF2 with spin–orbit coupling": ["0.15 of the way from Γ to K, with 60% and 40% on the layers from the bottom", "Γ, with 26% and 74% on the layers from the bottom"], "HSE06": ["0.15 of the way from Γ to K, with 61% and 39% on the layers from the bottom", "Γ, with 21% and 79% on the layers from the bottom"]}}, "second hollow": {"sites": "AbbA CaaC", "energy_over_the_first_hollow_meV_per_cell": {"r²SCAN+rVV10": 0.36, "rev-vdW-DF2": 1.86, "optB86b-vdW": 1.92, "LDA": 1.28, "HSE06-D3(BJ)": 0.67}, "spacing_A": {"r²SCAN+rVV10": 3.064, "rev-vdW-DF2": 2.969, "optB86b-vdW": 2.969, "LDA": 2.825}, "potential's_step_mV": {"r²SCAN+rVV10": 107.1, "rev-vdW-DF2": 139.4, "optB86b-vdW": 145.5, "LDA": 112.9, "HSE06-D3(BJ)": 121.4}, "upward_force_left_on_the_upper_layer_eV_per_A_per_cell": {"HSE06-D3(BJ)": -0.085}, "electrons_moved_up_1e12_per_cm2": {"r²SCAN+rVV10": [1.16]}, "shear_mode_of_rigid_layers_per_cm": {"r²SCAN+rVV10": 13.6, "rev-vdW-DF2": 13.6, "optB86b-vdW": 13.7, "LDA": 15.0}, "breathing_mode_of_rigid_layers_per_cm": {"r²SCAN+rVV10": 23.6, "rev-vdW-DF2": 23.8, "optB86b-vdW": 24.0, "LDA": 25.5}, "gap_eV": {"r²SCAN+rVV10": 1.56, "rev-vdW-DF2": 1.004, "rev-vdW-DF2 with spin–orbit coupling": 0.978, "optB86b-vdW": 1.077, "LDA": 1.129, "HSE06": 1.931}, "valence_and_conduction_edges_against_the_vacuum_above_eV": {"r²SCAN+rVV10": [-5.956, -4.395], "rev-vdW-DF2": [-5.834, -4.83], "rev-vdW-DF2 with spin–orbit coupling": [-5.798, -4.82], "optB86b-vdW": [-5.808, -4.732], "LDA": [-5.806, -4.677], "HSE06": [-6.182, -4.251]}, "their_places": {"r²SCAN+rVV10": ["0.15 of the way from Γ to K, with 55% and 45% on the layers from the bottom", "Γ, with 25% and 75% on the layers from the bottom"], "rev-vdW-DF2 with spin–orbit coupling": ["0.15 of the way from Γ to K, with 57% and 43% on the layers from the bottom", "Γ, with 31% and 69% on the layers from the bottom"], "HSE06": ["0.15 of the way from Γ to K, with 58% and 42% on the layers from the bottom", "Γ, with 25% and 75% on the layers from the bottom"]}}, "bridge": {"sites": "midway between the hollows", "energy_over_the_first_hollow_meV_per_cell": {"r²SCAN+rVV10": 20.34, "LDA": 22.87, "HSE06-D3(BJ)": 29.86}, "spacing_A": {"r²SCAN+rVV10": 3.199, "LDA": 2.983}, "potential's_step_mV": {"r²SCAN+rVV10": 143.1, "LDA": 148.9, "HSE06-D3(BJ)": 159.5}, "upward_force_left_on_the_upper_layer_eV_per_A_per_cell": {"HSE06-D3(BJ)": -0.081}}, "eclipsed": {"sites": "AbbA AbbA", "energy_over_the_first_hollow_meV_per_cell": {"r²SCAN+rVV10": 89.04, "optB86b-vdW": 95.3, "LDA": 82.85, "HSE06-D3(BJ)": 135.84}, "spacing_A": {"r²SCAN+rVV10": 3.832, "rev-vdW-DF2": 3.738, "optB86b-vdW": 3.725, "LDA": 3.673}, "potential's_step_mV": {"r²SCAN+rVV10": 190.2, "rev-vdW-DF2": 235.9, "optB86b-vdW": 240.7, "LDA": 214.4, "HSE06-D3(BJ)": 204.2}, "upward_force_left_on_the_upper_layer_eV_per_A_per_cell": {"HSE06-D3(BJ)": -0.071}}}, "sliding_between_the_hollows": {"change_in_the_step_from_the_first_to_the_second_mV": {"r²SCAN+rVV10": -34.9, "rev-vdW-DF2": -24.2, "optB86b-vdW": -22.1, "LDA": -16.7, "HSE06-D3(BJ)": -39.6}, "half_the_change_in_polarisation_pC_per_m": {"r²SCAN+rVV10": 0.154, "rev-vdW-DF2": 0.107, "optB86b-vdW": 0.098, "LDA": 0.074, "HSE06-D3(BJ)": 0.175}, "methods_agree_on_that_change's_sign": "yes", "methods_agree_on_the_lower_hollow": "yes", "barrier_from_the_lower_hollow_meV_per_cell": {"r²SCAN+rVV10": 20.34, "LDA": 22.87}, "barrier_from_the_lower_hollow_meV_per_A2": {"r²SCAN+rVV10": 1.493, "LDA": 1.725}, "barrier_from_the_higher_hollow_meV_per_cell": {"r²SCAN+rVV10": 19.97, "LDA": 21.59}, "largest_shear_stress_out_of_the_lower_hollow_MPa": {"r²SCAN+rVV10": 330.0, "optB86b-vdW": 348.0, "LDA": 391.0}}, "r²SCAN+rVV10_along_the_long_diagonal": {"shift_from_the_eclipsed_stacking_A": [0.0, 1.145, 2.29, 2.862, 3.435, 4.007, 4.58, 5.725], "energy_meV_per_cell": [89.04, 57.89, 0.0, 11.59, 20.34, 11.67, 0.36, 57.74], "spacing_A": [3.832, 3.5, 3.052, 3.13, 3.199, 3.137, 3.064, 3.502], "potential's_step_mV": [190.2, 174.5, 142.0, 147.3, 143.1, 122.8, 107.1, 166.5]}, "r²SCAN+rVV10_structure_in_the_first_hollow": {"cell_A": [[3.435, -1.9832, 0.0], [3.435, 1.9832, 0.0], [0.0, 0.0, 28.0]], "fractional_positions": {"Se": "0.0000 0.0000 0.2563; 0.0000 0.0000 0.4487; 0.3333 0.3333 0.7437", "In": "0.3333 0.3333 0.3027; 0.3333 0.3333 0.4022; 0.6667 0.6667 0.5976; 0.6667 0.6667 0.6973", "S": "0.3333 0.3333 0.5577"}}, "run_times": ["r²SCAN+rVV10 relaxation in VASP, 8 runs (4 atoms): 128 to 451 s each on 8 vCPUs (AMD EPYC, Intel Xeon).", "r²SCAN+rVV10 relaxation in VASP, 7 runs (4 to 8 atoms): 197 to 999 s each on 16 vCPUs (AMD EPYC, Intel Xeon).", "r²SCAN+rVV10 relaxation in VASP, 6 runs (8 atoms): 353 to 1,004 s each on 32 vCPUs (AMD EPYC).", "r²SCAN+rVV10 single point and bands in VASP, 2 runs (8 atoms): 351 s each on 32 vCPUs (AMD EPYC, Intel Xeon).", "r²SCAN+rVV10 single points in VASP, 2 runs (8 atoms): 888 to 1,010 s each on 16 vCPUs (AMD EPYC, Intel Xeon).", "rev-vdW-DF2 relaxation in VASP, 13 runs (4 to 8 atoms): 41 to 337 s each on 8 vCPUs (AMD EPYC, Intel Xeon).", "rev-vdW-DF2 relaxation in VASP, 5 runs (8 atoms): 302 to 475 s each on 16 vCPUs (AMD EPYC, Intel Xeon).", "rev-vdW-DF2 single point and bands in VASP, 2 runs (8 atoms): 170 to 279 s each on 16 vCPUs (AMD EPYC).", "rev-vdW-DF2 single point and bands with spin–orbit coupling in VASP, 2 runs (8 atoms): 458 to 1,026 s each on 32 vCPUs (AMD EPYC).", "rev-vdW-DF2 single points in VASP, 2 runs (8 atoms): 609 to 777 s each on 8 vCPUs (AMD EPYC).", "optB86b-vdW relaxation in VASP, 13 runs (4 to 8 atoms): 50 to 364 s each on 8 vCPUs (AMD EPYC, Intel Xeon).", "optB86b-vdW relaxation in VASP, 5 runs (8 atoms): 284 to 448 s each on 16 vCPUs (AMD EPYC, Intel Xeon).", "optB86b-vdW single point and bands in VASP, 2 runs (8 atoms): 98 to 190 s each on 16 vCPUs (AMD EPYC).", "optB86b-vdW single points in VASP, 2 runs (8 atoms): 510 to 749 s each on 8 vCPUs (AMD EPYC).", "LDA relaxation in VASP, 13 runs (4 to 8 atoms): 33 to 291 s each on 8 vCPUs (AMD EPYC, Intel Xeon).", "LDA relaxation in VASP, 5 runs (8 atoms): 257 to 477 s each on 16 vCPUs (AMD EPYC).", "LDA single point and bands in VASP, 2 runs (8 atoms): 78 to 132 s each on 16 vCPUs (AMD EPYC, Intel Xeon).", "LDA single points in VASP, 2 runs (8 atoms): 280 to 494 s each on 8 vCPUs (AMD EPYC, Intel Xeon).", "HSE06-D3(BJ) single point in VASP, 4 runs (8 atoms): 526 to 1,033 s each on 32 vCPUs (AMD EPYC, Intel Xeon).", "r²SCAN+rVV10 single points with spin in VASP, 2 runs (8 atoms): 707 to 769 s each on 16 vCPUs (AMD EPYC, Intel Xeon).", "r²SCAN+rVV10 single points of the layers, together and alone, in VASP, 2 runs (8 atoms): 398 to 424 s each on 16 vCPUs (AMD EPYC, Intel Xeon)."]}